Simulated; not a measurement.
{"formula": "Zn3Ga2Cr12S24", "space_group": "I-4m2", "property": "band gap and magnetic moments under pressure", "method": {"name": "r²SCAN, from cells of slightly less and more volume with the shape and atoms relaxed, at 0 K", "program": "dft", "known_error": "In our tests of r²SCAN on nine mostly stiff crystals without moments, the gap's dE/d ln V was on average 1.0 eV from the measured one and its dE/dP 7 meV per GPa, though a soft crystal's error per GPa can be many times that, and those tests say nothing of a magnet's slopes."}, "notes": ["The remaining notes are on the crystal's structure and ground state.", "r²SCAN can choose the wrong magnetic order, or give one to a crystal that really has none."], "caution": "Some of these results are doubtful; see the notes after them.", "values": {"gap_slope_with_pressure_meV_per_GPa": null, "gap_slope_with_log_volume_eV": null, "least_direct_gap_slope_with_log_volume_eV": null, "log_moment_slope_with_log_volume": 0.38, "hydrostatic_bulk_modulus_GPa": 86.1}, "structure": {"cell": {"a": 7.064, "c": 29.914}, "sites": [["Zn", "2a", 0, 0, 0], ["Zn", "4f", 0, 0.5, 0.0826], ["Ga", "4e", 0, 0, 0.3305], ["Cr", "8i", 0.2376, 0, 0.7932], ["Cr", "8i", 0.2478, 0, 0.126], ["Cr", "8i", 0.2503, 0, 0.4579], ["S", "8i", 0.2302, 0, 0.5381], ["S", "8i", 0.2302, 0, 0.8728], ["S", "8i", 0.2313, 0, 0.2046], ["S", "8i", 0.2645, 0, 0.3766], ["S", "8i", 0.268, 0, 0.7117], ["S", "8i", 0.2698, 0, 0.0446]], "relaxed_in": "r²SCAN", "starting_structure": "a guess, made by putting other elements into another crystal's structure, and relaxing or resizing it with learned potentials"}, "ground_state": {"method": "r²SCAN", "program": "dft", "energy_above_hull_meV_per_atom": 0, "band_gap_eV": 0.89, "magnetic_order": "ferrimagnetic", "kind_of_order_is_decided_in_this_method": false}, "notes_on_the_results": {"notes": ["With 2% less and more volume (steps of 0.02 in ln V), and the shape and atoms relaxed, in the same magnetic order, the pressure changes by +1.80 and −1.65 GPa, which is a bulk modulus of 86.1 GPa. Each 1% of volume changes a by 0.33% and c by 0.34%.", "The r²SCAN gap changes by −69 meV when squeezed and by +59 meV when stretched. Those make no single slope, as the top of the valence bands moves to another k-point when squeezed. The squeezed side alone gives a dE/d ln V of 3.43 eV and the stretched side 2.97, and neither counts as a result.", "The least direct gap is given no slope, since the cell folds the bands of a smaller one.", "The integral of the spin density's size, which is 0.98 μB per atom, changes by −0.76% when squeezed and by +0.77% when stretched, so d ln m/d ln V is 0.38. The net moment doesn't change.", "The remaining notes are on the crystal's structure and ground state.", "The magnetic order is undecided, since the lowest states are too close to rank with confidence.", "The gap depends on the order: in r²SCAN and on the same k-points, another state, with opposed spins and no net moment, has a gap that is 0.44 eV wider.", "Without a U, the gap in r²SCAN of a compound with moments on an open d shell can be several times too narrow."]}, "run_times": {"this_property": ["r²SCAN relaxation in a fixed cell, 5 runs (41 atoms, 64 k-points, spin-polarised): from 43 s (1 step) to 2.3 min (4 steps) on 16 vCPUs (AMD EPYC), summing to 7.3 min.", "r²SCAN single point with band energies, 3 runs (41 atoms, 64 k-points, bands at 27 k-points, spin-polarised): 70 to 81 s each on 16 vCPUs (AMD EPYC), summing to 3.7 min.", "Together these used 2.9 vCPU-hours."]}}